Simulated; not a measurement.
{"formula": "ThAl3", "space_group": "P6_3/mmc", "property": "plasma frequency and Fermi velocity", "method": {"name": "r²SCAN", "program": "The DFT code and BoltzTraP2 26.3.1", "known_error": "In our tests on 28 metals, its plasma frequencies missed the measured ones by 13% in the median and were mostly too high, most of all in the magnets Fe and FeSn, at 1.7 and 2.6 times the measured."}, "notes": ["BoltzTraP2 interpolated the bands from 660 irreducible k-points. The sums over the Fermi surface are at 300 K, without spin–orbit coupling. The plasma frequency is Drude's, unscreened. All electrons are taken to have one mean free path λ, which isn't calculated. Correlations that make electrons heavier are left out."], "caution": "The crystal's structure or ground state is in some doubt; see the notes after the results.", "values": {"plasma_frequency_eV": 4.58, "rms_fermi_velocity_1e5_m_per_s": 5.58, "resistivity_times_mean_free_path_1e-16_ohm_m2": 14.0, "lowest_plasma_frequency_eV": 4.24, "highest_plasma_frequency_eV": 5.19, "resistivity_times_mean_free_path_along_best_axis_1e-16_ohm_m2": 11.6, "resistivity_times_mean_free_path_along_worst_axis_1e-16_ohm_m2": 15.7}, "structure": {"cell": {"a": 6.539, "c": 4.585}, "sites": [["Th", "2c", "1/3", "2/3", 0.25], ["Al", "6h", 0.8608, 0.7216, 0.25]], "relaxed_in": "r²SCAN", "starting_structure": "a calculated one from the Materials Project"}, "ground_state": {"method": "r²SCAN", "program": "dft", "energy_above_hull_meV_per_atom": 0, "magnetic_order": "none"}, "notes_on_the_results": {"notes": ["The plasma frequency is 4.24 eV in the ab plane and 5.19 along c, with a root mean square of 4.58.", "The resistivity times λ is 15.7 × 10⁻¹⁶ Ω m² in the ab plane and 11.6 along c, with a harmonic mean of 14.0.", "The remaining notes are on the crystal's structure and ground state.", "Learned potentials relaxed some other structures of this formula and put them higher, and DFT didn't calculate them, so one may still be lower."]}, "run_times": {"this_property": ["r²SCAN single point with band energies, 2 runs (8 atoms, 324 k-points): 10 s (bands at 48 k-points) and 13 s (bands at 112 k-points) on 4 vCPUs (AMD EPYC).", "r²SCAN single point with band energies, 5 runs (8 atoms, 324 k-points): from 7 s (bands at 264 k-points) to 10 s (bands at 660 k-points) on 16 vCPUs (AMD EPYC), summing to 41 s.", "BoltzTraP2, band interpolation and Boltzmann transport, 4 runs (8 atoms, 6 bands): from 4 s (48 irreducible k-points) to 8 s (660 irreducible k-points) on 4 vCPUs (Intel Xeon), summing to 23 s.", "Together these used 14 vCPU-minutes."]}}